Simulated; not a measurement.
{"material": "Fm-3m NbN(100) on P-62m Pd₂Si(10-10)", "family": "joints between two conductors", "design": {"substrate": "Pd2Si", "film": "NbN", "fit": 1}, "method": "One abrupt interface between two stoichiometric slabs in vacuum, at 0 K, with the film strained to the substrate. Indices are on the axes of each space group's standard setting. Each crystal was relaxed beforehand in r²SCAN+rVV10 in VASP. The learned potential PET-MAD ranked its faces and endings, and with D3 chose the arrangement, and but for magnetic metals and some other magnets set the film's thinning and inner displacements and each slab's far face, which DFT holds as they are. r²SCAN+rVV10 in our DFT code (PAW, 480 eV, dipole correction) relaxed up to 6 Å on each side of the interface, and the same atoms of each slab alone, for up to three pairs of endings. The values are those of the pair whose joined cell has the lowest energy in that DFT, once their unlike far faces are allowed for. The joined cells have the same atoms, and what one far face costs more than another is taken from single points of the same method, on slabs as wide as one repeat of the ending, which have those far faces, as the potential relaxed them, under the same top.", "check_against_measurements": {"summary": "The works were compared with published values for 30 pairs. The 6 pairs of solid elements, whose values rest on estimated surface energies, were 0.27 J/m² off (root mean square), but the 24 of a metal on a carbide, nitride or boride, mostly measured as liquid drops and then raised by 28% (the median by which the solid metals' calculated surface energies exceed their liquids' measured surface tensions), were 1.3 J/m² too high on average, and their differences hardly beat predicting none (1.15 against 1.26 J/m²). The work functions of 41 faces, nearly all of elements, were 0.31 eV off, and 0.11 eV too low on average. Works between other compounds, and the distance, are unchecked. About a fifth of the library was added after this comparison: most of its magnets, ordered alloys and semimetals, every crystal of over 24 atoms, and those with Pr, Nd or a noble gas.", "properties": {"work of separation": {"bar": "missed, with an error in a change of 1.18 J/m², against a bar of 0.45 and 1.44 for predicting no change", "least_change_taken_as_resolved": "1.45 J/m²"}, "contact potential": {"bar": "missed, with an error in a change of 0.41 eV, against a bar of 0.30 and 0.82 for predicting no change", "least_change_taken_as_resolved": "0.45 eV"}}}, "warnings": ["Nothing tests how far the two crystals would react in time, or whether this interface could be grown. Other faces, endings or oxygen contents can give very different values."], "caution": "Some of these results are doubtful; see the notes after them.", "substrate": {"formula": "Pd2Si", "space_group": "P-62m", "lattice_lengths_A": [6.466, 6.466, 3.492], "face": "(10-10)", "cells_in_the_ending": 1, "outer_planes_before_relaxing": "Pd, Si at 0.3 Å, Pd at 0.7 Å, Pd₂Si at 2.2 Å", "on_the_relaxed_bare_face": "each element's outermost atom lies at a depth of 0.0 Å for Pd and 0.3 Å for Si", "bare_work_function_eV": 4.76}, "film": {"formula": "NbN", "space_group": "Fm-3m", "lattice_lengths_A": [4.404, 4.404, 4.404], "face": "(100)", "cells_in_the_ending": 1, "outer_planes_before_relaxing": "NbN, NbN at 2.2 Å", "on_the_relaxed_bare_face": "each element's outermost atom lies at a depth of 0.0 Å for N and 0.3 Å for Nb", "note": "The lattice lengths are the unstrained crystal's, and the bare levels the strained film's.", "bare_work_function_eV": 3.17}, "fit": "9 cells of NbN(100) on 4 of Pd₂Si(10-10), with [01-3] along [0001], in 90.3 Å² and 216 atoms; the film is strained by +4.9% and −1.4% in the plane and −0.4% along its normal", "values": {"work_of_separation_J_per_m2": 2.01, "shortest_distance_across_A": 2.22, "contact_potential_eV": -1.59}, "standard_errors": {"work_of_separation_J_per_m2": 0.03, "contact_potential_eV": 0.03, "shortest_distance_across_A": 0.02}, "definitions": {"work_of_separation_J_per_m2": "The energy to part the interface into two relaxed slabs, with the film still strained.", "shortest_distance_across_A": "The shortest distance between an atom of the substrate and one of the film.", "contact_potential_eV": "The film's work function less the substrate's, on the bare faces that join.", "standard_errors": "Rough allowances for tied endings, a field in a slab, charge in r²SCAN's bands or a semimetal's gap on the k-mesh. They aren't statistical, and leave out the method's own error."}, "search": ["the learned potential PET-MAD, with D3's dispersion, relaxed 30 placings of 3 pairs of endings, and has a work of separation of 2.11 J/m² for this one", "Pd₂Si ends, before relaxing and in one cell of its face, in Pd, Si at 0.3 Å, Pd at 0.7 Å, Pd₂Si at 2.2 Å", "NbN ends, before relaxing and in one cell of its face, in NbN, NbN at 2.2 Å"], "other_endings": null, "bonding": "shortest distance across 2.22 Å (N–Pd, the film's atom first); contacts within 1.17 times their covalent radii and 0.7 Å of both atoms' shortest: N–Pd 3.3 per nm² at 2.22–2.41 Å, Nb–Pd 13.3 per nm² at 2.65–3.35 Å, Nb–Si 5.5 per nm² at 2.70–3.09 Å", "structure": {"cell_A": [[-6.983, 0.0, 0.0], [-3.492, -12.931, 0.0], [0.0, 0.0, 43.2]], "symbols": "Pd Si Pd Pd Pd Si Pd Si Pd Pd Si Pd Pd Pd Si Pd Si Pd Pd Si Pd Pd Pd Si Pd Si Pd Pd Si Pd Pd Pd Si Pd Si Pd Pd Si Pd Pd Pd Si Pd Si Pd Pd Si Pd Pd Pd Si Pd Si Pd Pd Si Pd Pd Pd Si Pd Si Pd Pd Si Pd Pd Pd Si Pd Si Pd Pd Si Pd Pd Pd Si Pd Si Pd Pd Si Pd Pd Pd Si Pd Si Pd Pd Si Pd Pd Pd Si Pd Si Pd Pd Si Pd Pd Pd Si Pd Si Pd Nb N Nb N Nb N Nb N Nb N Nb N Nb N Nb N Nb N Nb N Nb N Nb N Nb N Nb N Nb N Nb N Nb N Nb N Nb N Nb N Nb N Nb N Nb N Nb N Nb N Nb N Nb N Nb N Nb N Nb N Nb N Nb N Nb N Nb N Nb N Nb N Nb N Nb N Nb N Nb N Nb N Nb N Nb N Nb N Nb N Nb N Nb N Nb N Nb N Nb N Nb N Nb N Nb N Nb N", "substrate_atoms": 108, "positions_from_the_learned_potential_A": [[-6.99, -1.69, 7.36], [-5.24, -3.3, 7.62], [-5.24, -5.7, 7.84], [-6.98, -3.97, 9.33], [-5.24, -1.69, 9.49], [-6.99, -6.48, 9.31], [-5.24, -5.61, 10.84], [-5.23, -3.26, 11.27], [-6.98, -1.22, 11.63], [-6.98, -4.5, 12.76], [-5.24, -0.0, 13.09], [-5.24, -2.38, 13.48], [-6.98, -0.69, 14.96], [-5.24, -4.95, 14.96], [-6.98, -3.23, 14.96], [-5.24, -2.38, 16.44], [-5.24, -6.47, 16.83], [-6.98, -4.5, 17.16], [-6.97, -1.25, 18.31], [-5.27, -3.24, 18.66], [-5.29, -5.6, 19.09], [-6.99, -3.97, 20.67], [-5.2, -1.7, 20.47], [-6.98, -6.47, 20.59], [-5.15, -5.64, 22.14], [-5.16, -3.27, 22.3], [-7.06, -1.59, 22.56], [-3.5, -1.69, 7.36], [-1.75, -3.3, 7.62], [-1.75, -5.7, 7.84], [-3.49, -3.97, 9.33], [-1.75, -1.69, 9.49], [-3.49, -6.48, 9.31], [-1.75, -5.61, 10.84], [-1.74, -3.26, 11.27], [-3.49, -1.22, 11.63], [-3.49, -4.5, 12.76], [-1.75, -0.0, 13.09], [-1.75, -2.38, 13.48], [-3.49, -0.69, 14.96], [-1.75, -4.95, 14.96], [-3.49, -3.23, 14.96], [-1.75, -2.38, 16.44], [-1.75, -6.47, 16.83], [-3.49, -4.5, 17.16], [-3.51, -1.18, 18.26], [-1.72, -3.26, 18.64], [-1.7, -5.61, 19.08], [-3.49, -3.97, 20.46], [-1.77, -1.7, 20.4], [-3.48, -6.44, 20.57], [-1.83, -5.76, 22.18], [-1.88, -3.35, 22.16], [-3.4, -1.51, 22.65], [-6.99, -8.15, 7.36], [-5.24, -9.76, 7.62], [-5.24, -12.16, 7.84], [-6.98, -10.44, 9.33], [-5.24, -8.16, 9.49], [-3.49, -0.01, 9.31], [-5.24, -12.07, 10.84], [-5.23, -9.72, 11.27], [-6.98, -7.68, 11.63], [-6.98, -10.97, 12.76], [-5.24, -6.47, 13.09], [-5.24, -8.84, 13.48], [-6.98, -7.15, 14.96], [-5.24, -11.41, 14.96], [-6.98, -9.7, 14.96], [-5.24, -8.84, 16.44], [-5.24, -12.93, 16.83], [-6.98, -10.97, 17.16], [-6.98, -7.74, 18.33], [-5.19, -9.73, 18.65], [-5.2, -12.07, 19.09], [-7.01, -10.41, 20.5], [-5.13, -8.17, 20.42], [-7.0, -12.91, 20.56], [-5.3, -12.16, 22.09], [-5.32, -9.76, 22.24], [-6.98, -8.0, 22.46], [-3.5, -8.15, 7.36], [-8.73, -9.76, 7.62], [-8.73, -12.16, 7.84], [-3.49, -10.44, 9.33], [-8.73, -8.16, 9.49], [-6.99, -0.01, 9.31], [-8.73, -12.07, 10.84], [-8.72, -9.72, 11.27], [-3.49, -7.68, 11.63], [-3.49, -10.97, 12.76], [-8.73, -6.47, 13.09], [-8.73, -8.84, 13.48], [-3.49, -7.15, 14.96], [-8.73, -11.41, 14.96], [-3.49, -9.7, 14.96], [-8.73, -8.84, 16.44], [-8.73, -12.93, 16.83], [-3.49, -10.97, 17.16], [-3.49, -7.61, 18.23], [-8.78, -9.73, 18.64], [-8.78, -12.08, 19.1], [-3.48, -10.47, 20.68], [-8.82, -8.18, 20.42], [-6.97, -0.02, 20.66], [-8.67, -12.19, 22.25], [-8.69, -9.77, 22.26], [-3.51, -8.06, 22.71], [-9.02, -12.59, 35.57], [-6.89, -11.87, 35.84], [-6.88, -11.85, 33.65], [-9.01, -12.57, 33.49], [-9.03, -12.59, 31.33], [-6.89, -11.87, 31.33], [-6.72, -11.68, 29.15], [-8.78, -12.64, 29.2], [-9.06, -12.42, 27.03], [-6.84, -12.02, 26.96], [-6.68, -11.81, 24.86], [-8.93, -12.55, 24.83], [-7.08, -2.53, 35.57], [-4.95, -1.81, 35.84], [-4.94, -1.8, 33.65], [-7.07, -2.51, 33.49], [-7.09, -2.53, 31.33], [-4.95, -1.81, 31.33], [-4.7, -1.84, 29.15], [-6.91, -2.21, 29.21], [-7.08, -2.57, 27.06], [-4.96, -1.64, 26.94], [-5.01, -1.9, 24.81], [-7.03, -2.45, 24.84], [-2.82, -1.09, 35.57], [-0.68, -0.37, 35.84], [-0.67, -0.36, 33.65], [-2.8, -1.08, 33.49], [-2.82, -1.09, 31.33], [-0.69, -0.38, 31.33], [-0.52, -0.07, 29.17], [-2.62, -0.9, 29.2], [-2.77, -1.23, 27.04], [-0.66, -0.4, 26.96], [-0.64, -0.1, 24.86], [-2.7, -1.03, 24.85], [-1.65, -5.4, 35.57], [-6.5, -4.68, 35.84], [-6.49, -4.67, 33.65], [-1.64, -5.39, 33.49], [-1.66, -5.4, 31.33], [-6.5, -4.69, 31.33], [-6.36, -4.39, 29.16], [-1.48, -5.22, 29.2], [-1.65, -5.53, 27.02], [-6.51, -4.72, 26.95], [-6.26, -4.62, 24.81], [-1.52, -5.34, 24.84], [-4.37, -3.97, 35.57], [-2.23, -3.25, 35.84], [-2.22, -3.23, 33.65], [-4.36, -3.95, 33.49], [-4.37, -3.97, 31.33], [-2.24, -3.25, 31.33], [-2.05, -3.06, 29.16], [-4.14, -4.01, 29.19], [-4.43, -3.82, 27.0], [-2.2, -3.4, 26.98], [-2.07, -3.07, 24.85], [-4.18, -3.88, 24.89], [-3.2, -8.28, 35.57], [-8.05, -7.56, 35.84], [-8.04, -7.54, 33.65], [-3.19, -8.26, 33.49], [-3.21, -8.28, 31.33], [-8.06, -7.56, 31.33], [-7.9, -7.36, 29.13], [-2.97, -8.33, 29.2], [-3.24, -8.1, 27.05], [-8.0, -7.7, 26.95], [-8.1, -7.39, 24.84], [-3.11, -8.17, 24.88], [-5.92, -6.84, 35.57], [-3.78, -6.12, 35.84], [-3.77, -6.11, 33.65], [-5.91, -6.82, 33.49], [-5.92, -6.84, 31.33], [-3.79, -6.12, 31.33], [-3.56, -6.15, 29.14], [-5.78, -6.53, 29.22], [-5.89, -6.87, 27.04], [-3.82, -5.96, 26.94], [-3.74, -5.98, 24.8], [-5.86, -6.76, 24.89], [-4.76, -11.15, 35.57], [-9.6, -10.43, 35.84], [-9.59, -10.42, 33.65], [-4.74, -11.14, 33.49], [-4.76, -11.15, 31.33], [-9.61, -10.43, 31.33], [-9.36, -10.47, 29.15], [-4.6, -10.84, 29.19], [-4.72, -11.15, 26.99], [-9.63, -10.24, 26.97], [-9.35, -10.49, 24.85], [-4.58, -10.98, 24.82], [-7.47, -9.71, 35.57], [-5.34, -8.99, 35.84], [-5.33, -8.98, 33.65], [-7.46, -9.7, 33.49], [-7.47, -9.71, 31.33], [-5.34, -9.0, 31.33], [-5.18, -8.69, 29.18], [-7.29, -9.52, 29.21], [-7.45, -9.87, 27.04], [-5.32, -9.0, 26.97], [-5.37, -8.91, 24.79], [-7.37, -9.71, 24.91]], "relaxed_positions_A": [[-6.99, -1.69, 7.36], [-5.24, -3.3, 7.62], [-5.24, -5.7, 7.84], [-6.98, -3.97, 9.33], [-5.24, -1.69, 9.49], [-6.99, -6.48, 9.31], [-5.24, -5.61, 10.84], [-5.23, -3.26, 11.27], [-6.98, -1.22, 11.63], [-6.98, -4.5, 12.76], [-5.24, 0.0, 13.09], [-5.24, -2.38, 13.48], [-6.98, -0.69, 14.96], [-5.24, -4.95, 14.96], [-6.98, -3.23, 14.96], [-5.24, -2.38, 16.44], [-5.24, -6.47, 16.83], [-6.98, -4.5, 17.16], [-6.97, -1.23, 18.31], [-5.27, -3.25, 18.65], [-5.28, -5.59, 19.11], [-7.01, -4.0, 20.73], [-5.22, -1.73, 20.47], [-6.98, -6.49, 20.6], [-5.16, -5.68, 22.14], [-5.15, -3.33, 22.3], [-7.01, -1.63, 22.56], [-3.5, -1.69, 7.36], [-1.75, -3.3, 7.62], [-1.75, -5.7, 7.84], [-3.49, -3.97, 9.33], [-1.75, -1.69, 9.49], [-3.49, -6.48, 9.31], [-1.75, -5.61, 10.84], [-1.74, -3.26, 11.27], [-3.49, -1.22, 11.63], [-3.49, -4.5, 12.76], [-1.75, 0.0, 13.09], [-1.75, -2.38, 13.48], [-3.49, -0.69, 14.96], [-1.75, -4.95, 14.96], [-3.49, -3.23, 14.96], [-1.75, -2.38, 16.44], [-1.75, -6.47, 16.83], [-3.49, -4.5, 17.16], [-3.5, -1.14, 18.27], [-1.72, -3.26, 18.63], [-1.7, -5.6, 19.1], [-3.48, -3.97, 20.49], [-1.75, -1.72, 20.42], [-3.49, -6.46, 20.59], [-1.85, -5.76, 22.19], [-1.87, -3.35, 22.21], [-3.47, -1.56, 22.63], [-6.99, -8.15, 7.36], [-5.24, -9.76, 7.62], [-5.24, -12.16, 7.84], [-6.98, -10.44, 9.33], [-5.24, -8.16, 9.49], [-3.49, -0.01, 9.31], [-5.24, -12.07, 10.84], [-5.23, -9.72, 11.27], [-6.98, -7.68, 11.63], [-6.98, -10.97, 12.76], [-5.24, -6.47, 13.09], [-5.24, -8.84, 13.48], [-6.98, -7.15, 14.96], [-5.24, -11.41, 14.96], [-6.98, -9.7, 14.96], [-5.24, -8.84, 16.44], [-5.24, -12.93, 16.83], [-6.98, -10.97, 17.16], [-6.98, -7.69, 18.33], [-5.21, -9.72, 18.65], [-5.17, -12.07, 19.11], [-7.0, -10.39, 20.45], [-5.15, -8.18, 20.44], [-7.0, -12.93, 20.51], [-5.4, -12.17, 22.09], [-5.36, -9.77, 22.27], [-7.02, -8.02, 22.49], [-3.5, -8.15, 7.36], [-8.73, -9.76, 7.62], [-8.73, -12.16, 7.84], [-3.49, -10.44, 9.33], [-8.73, -8.16, 9.49], [-6.99, -0.01, 9.31], [-8.73, -12.07, 10.84], [-8.72, -9.72, 11.27], [-3.49, -7.68, 11.63], [-3.49, -10.97, 12.76], [-8.73, -6.47, 13.09], [-8.73, -8.84, 13.48], [-3.49, -7.15, 14.96], [-8.73, -11.41, 14.96], [-3.49, -9.7, 14.96], [-8.73, -8.84, 16.44], [-8.73, -12.93, 16.83], [-3.49, -10.97, 17.16], [-3.49, -7.61, 18.25], [-8.79, -9.72, 18.64], [-8.8, -12.07, 19.12], [-3.49, -10.47, 20.78], [-8.82, -8.2, 20.44], [-6.98, -0.01, 20.72], [-8.58, -12.15, 22.2], [-8.68, -9.77, 22.32], [-3.51, -8.09, 22.75], [-8.98, -12.71, 35.61], [-6.84, -11.99, 35.88], [-6.83, -11.98, 33.69], [-8.97, -12.69, 33.53], [-8.98, -12.71, 31.37], [-6.85, -11.99, 31.37], [-6.74, -11.71, 29.25], [-8.76, -12.69, 29.22], [-8.85, -12.46, 27.03], [-6.71, -12.01, 27.01], [-6.52, -11.91, 24.83], [-8.87, -12.67, 24.89], [-7.04, -2.65, 35.61], [-4.9, -1.93, 35.88], [-4.89, -1.92, 33.69], [-7.03, -2.64, 33.53], [-7.04, -2.65, 31.37], [-4.91, -1.93, 31.37], [-4.64, -1.87, 29.24], [-6.96, -2.45, 29.22], [-7.05, -2.59, 27.06], [-4.77, -1.79, 27.04], [-4.99, -1.99, 24.91], [-6.96, -2.5, 24.79], [-2.77, -1.22, 35.61], [-0.64, -0.5, 35.88], [-0.63, -0.48, 33.69], [-2.76, -1.2, 33.53], [-2.77, -1.22, 31.37], [-0.64, -0.5, 31.37], [-0.45, -0.16, 29.29], [-2.59, -0.95, 29.22], [-2.6, -1.26, 27.08], [-0.47, -0.43, 27.04], [-0.6, -0.23, 24.88], [-2.67, -1.1, 24.86], [-1.61, -5.53, 35.61], [-6.46, -4.81, 35.88], [-6.44, -4.79, 33.69], [-1.59, -5.51, 33.53], [-1.61, -5.53, 31.37], [-6.46, -4.81, 31.37], [-6.27, -4.51, 29.29], [-1.42, -5.23, 29.29], [-1.54, -5.55, 27.15], [-6.49, -4.82, 27.07], [-6.17, -4.69, 24.88], [-1.5, -5.46, 24.97], [-4.32, -4.09, 35.61], [-2.19, -3.37, 35.88], [-2.18, -3.35, 33.69], [-4.31, -4.07, 33.53], [-4.33, -4.09, 31.37], [-2.19, -3.37, 31.37], [-2.23, -3.13, 29.2], [-4.18, -4.06, 29.15], [-4.47, -4.03, 26.94], [-2.2, -3.44, 27.05], [-1.97, -3.07, 24.9], [-4.07, -3.9, 24.85], [-3.16, -8.4, 35.61], [-8.01, -7.68, 35.88], [-8.0, -7.66, 33.69], [-3.15, -8.38, 33.53], [-3.16, -8.4, 31.37], [-8.01, -7.68, 31.37], [-7.98, -7.43, 29.18], [-3.12, -8.4, 29.24], [-3.34, -8.26, 27.07], [-8.0, -7.69, 26.98], [-8.05, -7.55, 24.88], [-3.11, -8.22, 24.93], [-5.88, -6.96, 35.61], [-3.74, -6.24, 35.88], [-3.73, -6.23, 33.69], [-5.86, -6.95, 33.53], [-5.88, -6.96, 31.37], [-3.74, -6.24, 31.37], [-3.45, -6.18, 29.21], [-5.76, -6.75, 29.27], [-5.77, -6.98, 27.1], [-3.68, -6.08, 26.97], [-3.67, -5.95, 24.81], [-5.78, -6.78, 24.95], [-4.71, -11.27, 35.61], [-9.56, -10.55, 35.88], [-9.55, -10.54, 33.69], [-4.7, -11.26, 33.53], [-4.71, -11.27, 31.37], [-9.56, -10.55, 31.37], [-9.44, -10.54, 29.19], [-4.65, -11.04, 29.14], [-4.64, -11.29, 26.89], [-9.64, -10.35, 27.01], [-9.4, -10.64, 24.88], [-4.52, -11.0, 24.77], [-7.43, -9.84, 35.61], [-5.29, -9.12, 35.88], [-5.28, -9.1, 33.69], [-7.41, -9.82, 33.53], [-7.43, -9.84, 31.37], [-5.3, -9.12, 31.37], [-5.28, -8.94, 29.15], [-7.42, -9.59, 29.27], [-7.5, -9.96, 27.12], [-5.37, -9.18, 26.99], [-5.43, -8.88, 24.84], [-7.37, -9.88, 25.01]], "largest_force_eV_per_A": 0.079}, "notes_on_the_results": {"warnings": ["The comparison with measurements ranked the pairs of endings by their works of separation less the learned potential's costs of cutting their faces, and wasn't repeated with this ranking.", "Another pair of endings ties with the first in this ranking, so its values could have come first."], "why_null": "Values of other_endings that aren't known to be sound are left out."}, "run_times": ["structure search with the learned potential PET-MAD and D3 (216 atoms): 403 s on 16 vCPUs (AMD EPYC).", "r²SCAN+rVV10 relaxation of a slab in our DFT code, 10 runs (108 to 216 atoms): 103 to 3,860 s each on 16 vCPUs (AMD EPYC).", "r²SCAN+rVV10 single point of a slab in our DFT code, 3 runs (216 atoms): 389 to 603 s each on 60 vCPUs (AMD EPYC).", "r²SCAN+rVV10 single point of a slab in our DFT code, 4 runs (108 atoms): 142 to 500 s each on 16 vCPUs (AMD EPYC, Intel Xeon).", "r²SCAN+rVV10 single points of two or three slabs that differ in their far faces, for the ranking, in our DFT code, 2 runs (27 to 36 atoms): 296 to 324 s each on 16 vCPUs (Intel Xeon)."]}